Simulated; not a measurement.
{"material": "amorphous Ga₇₄Zn₂₆ oxide", "family": "amorphous oxide semiconductors", "design": {"base": "Ga", "second": "Zn", "second_percent": 26, "third": null, "third_percent": 0, "fourth": null, "fourth_percent": 0}, "nominal_atomic_percent": {"Ga": 31.22, "O": 57.81, "Zn": 10.97}, "method": "One cell of this glass, which learned potentials quenched from the melt and DFT then relaxed. One cell's values scatter about the glass's. Springs kept the hot anions from pairing. So fast a quench leaves more disorder than a real glass has, and the composition may really crystallise or unmix. VASP then calculated the cells in r²SCAN+rVV10 at one k-point, without spin. A cell counts as relaxed if no force is over 0.15 eV/Å. A learned potential proposes how the ions follow a strain or a field, and directions in which it slides are pinned. That can leave one cell's modulus a fifth too high. The moduli are Voigt's averages, an upper bound. Neighbours are counted within 1.32 times the cation's usual distance to its three nearest anions, and their means are over the cations. The mean bond length averages each kind of bond's median. The formation energy is from the elements' crystals and molecules, whose runs had their own cutoff and k-meshes, with no correction. The electrons' responses are plain r²SCAN's. The spectrum is of independent electrons on a finer mesh, with the empty bands raised by HSE06's shift. Tauc's line is fitted where α is 30,000 to 200,000 per cm, and no gap is given where it ends well below the cells' lowest transitions. The index is at 633 nm, from ε∞ in a finite field, with that spectrum's dispersion.", "check_against_measurements": {"summary": "Against measurements on dense films and bulk glasses of oxides and oxynitrides, this method's mean error, and its root-mean-square error in a change, were: density 1% low and 5% (45 cases); Young's modulus 18% low and 21% (29 cases); index 1% high and 3% (34 cases); dielectric constant κ 3% low and 37% (76 cases); Tauc gap 13% low and 23% (31 cases, and 1 with no value). Over amorphous materials of all sorts, they were 1% high and 2% for 50 bond lengths, and 1% high and 13% for 53 coordination numbers. No formation energy or thermal conductivity was compared.", "properties": {"density": {"bar": "met", "least_change_taken_as_resolved": "12%"}, "Young's modulus": {"bar": "missed, with an error in a change of 21% (23% among films), against a bar of 11% and 64% for predicting no change", "least_change_taken_as_resolved": "26%"}, "refractive index": {"bar": "missed, with an error in a change of 4.1% among films, against a bar of 3.5% and 19% for predicting no change", "least_change_taken_as_resolved": "7%"}, "dielectric constant κ": {"bar": "missed, with an error in a change of 37% (45% among films), against a bar of 15% and 90% for predicting no change", "least_change_taken_as_resolved": "57%"}, "mean bond length": {"bar": "missed, with an error in a change of 2.7% among films, against a bar of 2% and 22% for predicting no change", "least_change_taken_as_resolved": "4%"}, "mean coordination number": {"bar": "missed, with an error in a change of 13% (15% among films), against a bar of 10% and 69% for predicting no change", "least_change_taken_as_resolved": "17%"}}}, "atoms_in_the_cell": {"Ga": 30, "O": 56, "Zn": 11}, "density_g_per_cm3": 5.138, "youngs_modulus_gpa": 107.717, "mean_coordination": 4.463, "mean_bond_length_angstrom": 1.909, "formation_energy_ev_per_atom": -1.905, "static_dielectric_constant": 10.001, "refractive_index": 1.884, "bulk_modulus_gpa": 94.197, "shear_modulus_gpa": 41.132, "electronic_dielectric_constant": 3.436, "hse06_gap_between_levels_at_gamma_ev": 3.324, "failures": [], "structure_from_the_learned_potential": {"cubic_cell_side_angstrom": 10.659, "positions_angstrom": {"Ga": [[4.059, 5.474, 5.934], [6.831, 6.427, 5.677], [6.317, 4.0, 7.192], [0.749, 9.386, 6.671], [8.724, 1.654, 7.639], [3.126, 4.027, 8.495], [9.462, 0.9, 4.803], [3.941, 9.758, 6.689], [3.255, 8.146, 1.629], [10.25, 4.422, 1.962], [0.795, 2.886, 6.718], [7.461, 10.637, 9.739], [8.65, 10.375, 2.03], [5.507, 1.512, 8.165], [7.186, 9.367, 6.761], [1.918, 3.835, 4.03], [5.091, 8.763, 9.424], [4.184, 5.143, 3.055], [6.868, 6.429, 8.5], [9.3, 4.195, 4.812], [5.483, 8.272, 4.134], [1.528, 5.945, 10.474], [10.274, 10.405, 9.716], [5.473, 10.122, 1.493], [8.083, 7.918, 0.397], [0.702, 1.328, 1.834], [10.022, 7.374, 8.832], [8.386, 7.107, 3.088], [7.027, 4.893, 1.613], [1.607, 9.927, 3.98]], "O": [[1.731, 8.639, 2.659], [9.531, 2.539, 9.022], [2.026, 0.825, 3.05], [2.762, 5.337, 7.23], [3.199, 3.552, 2.705], [7.282, 6.738, 1.612], [5.012, 3.817, 5.76], [8.608, 4.134, 1.073], [5.493, 9.389, 5.658], [10.569, 4.444, 6.214], [4.16, 0.867, 7.126], [0.968, 0.505, 0.133], [4.112, 9.328, 0.283], [4.791, 1.153, 1.329], [3.991, 6.439, 1.759], [0.164, 3.65, 3.587], [5.905, 4.353, 0.275], [7.973, 10.586, 5.61], [10.123, 1.629, 6.427], [7.311, 7.786, 4.372], [6.757, 9.261, 0.182], [9.928, 0.658, 2.921], [7.476, 4.682, 8.475], [7.609, 4.764, 5.618], [2.046, 7.754, 0.111], [0.515, 2.987, 1.052], [9.141, 8.491, 2.022], [5.58, 7.036, 9.665], [2.114, 2.652, 5.453], [8.411, 2.519, 4.446], [3.648, 8.854, 8.246], [0.063, 7.711, 7.134], [6.992, 2.157, 7.151], [5.08, 6.592, 4.735], [0.38, 5.849, 9.038], [2.869, 5.4, 4.439], [8.349, 6.961, 9.531], [7.519, 7.588, 7.048], [6.403, 1.454, 9.761], [8.79, 10.551, 8.389], [8.856, 0.299, 0.312], [4.573, 9.049, 2.794], [5.143, 1.635, 4.259], [6.224, 9.902, 8.316], [10.073, 8.595, 10.252], [9.211, 5.55, 3.43], [0.952, 10.112, 8.355], [0.441, 5.938, 1.305], [1.684, 2.873, 8.333], [2.947, 4.851, 10.133], [4.798, 3.266, 8.417], [6.961, 10.369, 2.691], [5.61, 5.858, 7.119], [2.43, 9.447, 5.664], [5.966, 4.51, 3.053], [0.052, 10.03, 5.053]], "Zn": [[6.512, 3.222, 4.416], [8.462, 3.872, 9.848], [5.475, 2.579, 0.392], [0.893, 5.882, 7.072], [0.377, 7.96, 1.397], [3.786, 1.714, 2.834], [3.947, 2.181, 5.716], [0.637, 2.437, 9.88], [6.496, 0.39, 4.477], [4.587, 5.733, 0.021], [2.291, 9.37, 9.614]]}}, "structure_relaxed_by_dft": {"cubic_cell_side_angstrom": 10.621, "positions_angstrom": {"Ga": [[4.114, 5.418, 5.966], [6.854, 6.524, 5.734], [6.591, 3.992, 6.956], [0.725, 9.343, 6.618], [8.688, 1.525, 7.509], [3.07, 3.986, 8.546], [9.443, 0.916, 4.731], [3.925, 9.747, 6.695], [3.231, 8.167, 1.651], [10.174, 4.358, 1.881], [0.817, 2.889, 6.637], [7.418, 0.049, 9.753], [8.631, 10.345, 2.026], [5.516, 1.515, 8.137], [7.274, 9.431, 6.913], [1.921, 3.826, 3.969], [5.024, 8.766, 9.412], [4.2, 5.156, 3.069], [6.815, 6.266, 8.588], [9.305, 4.207, 4.74], [5.469, 8.278, 4.161], [1.481, 5.978, 10.416], [10.211, 10.353, 9.648], [5.46, 10.135, 1.512], [8.094, 7.902, 0.374], [0.755, 1.284, 1.781], [9.902, 7.289, 8.737], [8.356, 7.101, 3.083], [7.021, 4.883, 1.605], [1.636, 9.908, 3.971]], "O": [[1.713, 8.589, 2.69], [9.445, 2.253, 9.013], [2.081, 0.817, 3.002], [2.804, 5.286, 7.246], [3.211, 3.578, 2.639], [7.263, 6.74, 1.606], [5.065, 3.746, 5.806], [8.514, 3.941, 1.093], [5.516, 9.382, 5.709], [10.591, 4.462, 6.118], [4.14, 0.903, 7.071], [1.029, 0.368, 0.124], [4.085, 9.34, 0.323], [4.83, 1.209, 1.203], [3.994, 6.484, 1.815], [0.168, 3.613, 3.518], [5.868, 4.423, 0.275], [7.985, 10.591, 5.619], [10.111, 1.638, 6.344], [7.32, 7.821, 4.384], [6.744, 9.255, 0.192], [9.914, 0.702, 2.875], [7.451, 4.506, 8.497], [7.694, 4.866, 5.623], [2.002, 7.777, 0.134], [0.541, 2.936, 0.996], [9.139, 8.485, 2.038], [5.513, 7.039, 9.635], [2.121, 2.614, 5.368], [8.369, 2.548, 4.422], [3.56, 8.877, 8.265], [0.017, 7.671, 7.046], [6.964, 2.104, 7.031], [5.097, 6.602, 4.793], [0.403, 5.84, 8.941], [2.906, 5.351, 4.472], [8.311, 6.782, 9.562], [7.489, 7.624, 7.164], [6.653, 1.698, 9.689], [8.621, 10.358, 8.268], [8.869, 0.303, 0.3], [4.545, 9.09, 2.84], [5.127, 1.604, 4.176], [6.077, 10.043, 8.361], [9.928, 8.54, 10.162], [9.146, 5.508, 3.349], [0.88, 10.113, 8.283], [0.36, 5.917, 1.261], [1.622, 2.863, 8.279], [2.898, 4.864, 10.158], [4.599, 3.026, 8.782], [6.949, 10.372, 2.706], [5.666, 5.788, 7.13], [2.429, 9.406, 5.65], [5.978, 4.546, 3.09], [0.049, 9.998, 4.993]], "Zn": [[6.478, 3.106, 4.259], [8.091, 3.359, 9.899], [5.196, 2.679, 0.101], [0.951, 5.889, 7.012], [0.364, 7.933, 1.42], [3.812, 1.744, 2.713], [3.944, 2.154, 5.64], [0.577, 2.454, 9.795], [6.446, 0.334, 4.534], [4.525, 5.775, 0.074], [2.243, 9.497, 9.673]]}}, "run_times": ["melt and quench on the learned potential PET-MAD-S 1.6 (with VASP's single points, to correct its pressure), 6 runs (97 to 102 atoms): 2,151 to 3,195 s each on 16 vCPUs (AMD EPYC, Intel Xeon).", "r²SCAN+rVV10 relaxation in VASP, 6 runs (97 to 102 atoms): 678 to 2,636 s each on 16 vCPUs (AMD EPYC, Intel Xeon).", "r²SCAN response to a field in VASP, 4 runs (97 to 102 atoms): 1,356 to 3,371 s each on 16 vCPUs (AMD EPYC, Intel Xeon).", "r²SCAN+rVV10 force constants in VASP, 4 runs (97 to 102 atoms): 1,301 to 1,741 s each on 16 vCPUs (AMD EPYC, Intel Xeon).", "r²SCAN+rVV10 elastic constants in VASP, 6 runs (97 to 102 atoms): 2,141 to 3,279 s each on 16 vCPUs (AMD EPYC, Intel Xeon).", "HSE06 levels in VASP, 4 runs (97 to 102 atoms): 221 to 534 s each on 16 vCPUs (AMD EPYC, Intel Xeon).", "r²SCAN optical spectrum in VASP, 4 runs (97 to 102 atoms): 1,956 to 2,727 s each on 16 vCPUs (AMD EPYC)."]}